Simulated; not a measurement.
{"formula": "Pd2In2O7", "space_group": "Fd-3m", "property": "Seebeck coefficient against doping and temperature", "of": {"carriers": "electrons"}, "method": {"name": "Boltzmann equation at a constant relaxation time, on r²SCAN's bands with spin–orbit coupling", "program": "The DFT code and BoltzTraP2 26.3.1", "known_error": "In our only tests with gaps over 1 eV in r²SCAN, on three oxides and TiCoSb, whose gaps reach 2.2 eV, it fell short of all 14 measured coefficients, typically by a third."}, "notes": ["BoltzTraP2 interpolated the bands from 48 k-points that symmetry leaves distinct, and misses further points near the edges by about 1 meV.", "Each mass is that of one parabolic band with as many electrons and the same conductivity or Seebeck coefficient.", "While one sign of carrier conducts, the coefficient depends on how the relaxation time changes with energy, and not on its length. The second set of values has scattering in proportion to the density of states, which in doped crystals missed measurements by more, nearly always falling short, and sometimes had the wrong sign.", "Doping only moves the Fermi level in the static crystal's bands, which is crude at 10²¹ per cm³. Phonon drag and polarons are left out, and whether the crystal can be so doped or so heated isn't calculated.", "The remaining notes are on the crystal's structure and ground state.", "The gap of an oxide of Zn, Cd, In or tetravalent Sn in r²SCAN is often half the real one."], "caution": "Some of these results are doubtful; see the notes after them.", "values": {"net_doping_per_cm3": [1e+18, 1e+19, 1e+20, 1e+21], "seebeck_coefficient_microvolt_per_K": {"300 K": [-796, -598, -401, -211], "600 K": [-866, -668, -470, -272], "900 K": [-895, -697, -498, -300]}, "seebeck_coefficient_with_scattering_by_density_of_states_microvolt_per_K": {"300 K": [-741, -543, -346, -164], "600 K": [-859, -661, -463, -272], "900 K": [-913, -715, -517, -321]}, "conductivity_over_relaxation_time_1e18_per_ohm_m_s": {"300 K": [0.0042, 0.042, 0.42, 4.1], "600 K": [0.0035, 0.035, 0.35, 3.4], "900 K": [0.0031, 0.031, 0.31, 3.1]}, "fermi_level_above_the_conduction_band_bottom_eV": {"300 K": [-0.18, -0.12, -0.06, 0.01], "600 K": [-0.41, -0.29, -0.17, -0.05], "900 K": [-0.66, -0.48, -0.3, -0.11]}, "conductivity_mass_in_electron_masses": {"300 K": [6.7, 6.7, 6.7, 7.0], "600 K": [8.1, 8.1, 8.1, 8.3], "900 K": [9.1, 9.1, 9.1, 9.2]}, "seebeck_mass_in_electron_masses": {"300 K": [10, 10, 10, 11], "600 K": [9.0, 9.0, 8.9, 8.8], "900 K": [7.5, 7.5, 7.5, 7.3]}, "highest_power_factor_over_relaxation_time_1e10_W_per_m_K2_s": {"300 K": 18, "600 K": 25, "900 K": 27}, "doping_at_that_power_factor_per_cm3": {"300 K": 1e+21, "600 K": 1e+21, "900 K": 1e+21}, "seebeck_coefficient_at_that_power_factor_microvolt_per_K": {"300 K": -211, "600 K": -272, "900 K": -300}, "gap_of_these_bands_eV": 2.08}, "structure": {"origin_choice": 2, "cell": {"a": 9.943}, "sites": [["Pd", "16c", 0, 0, 0], ["In", "16d", 0.5, 0.5, 0.5], ["O", "8b", 0.375, 0.375, 0.375], ["O", "48f", 0.3413, 0.125, 0.125]], "relaxed_in": "r²SCAN", "starting_structure": "a calculated one from the Alexandria database"}, "ground_state": {"method": "r²SCAN", "program": "dft", "energy_above_hull_meV_per_atom": 0, "magnetic_order": "none"}, "notes_on_the_results": {"notes": ["The electrons are so heavy that they may hop rather than move in bands, which the calculation assumes.", "The bands have a gap of 2.08 eV, against a gap of 2.12 eV without spin–orbit coupling.", "Within 0.3 eV of their bottom, the conduction bands have minima at Γ (one valley, shared by 2 bands), at X (3 valleys, shared by 2 bands, 0.06 eV higher), at a point near k = (0.65, 0.01, 0.01) (6 valleys, 0.16 eV higher) and at L (4 valleys, 0.23 eV higher). Here k is in the reciprocal axes of the conventional cell. Valleys with a barrier of under 15 meV between them count as one.", "The highest power factor is sought among the dopings of 10¹⁷ to 10²¹ per cm³ that give the coefficient the carriers' own sign, and leave the Fermi level within 0.5 eV of the gap. At 300, 600 and 900 K it is still rising at one of those limits."]}, "run_times": {"this_property": ["r²SCAN+SOC single point with band energies, 2 runs (22 atoms, 4×4×4 k-mesh): 12 s (bands at 16 k-points) and 20 s (bands at 52 k-points) on 16 vCPUs (AMD EPYC).", "BoltzTraP2, band interpolation and Boltzmann transport (22 atoms, 20 bands, 48 irreducible k-points): 8 s on 4 vCPUs (AMD EPYC).", "BoltzTraP2, band interpolation and search for valleys (22 atoms, 20 bands, 48 irreducible k-points): 3 s on 4 vCPUs (AMD EPYC).", "Together these used 9.3 vCPU-minutes."]}}